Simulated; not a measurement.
{"series": "Core levels after a step on β-Si₃N₄(0001) with 6.0 NH₂ and 6.0 NH per nm²: SiH(NMe₂)₃ binds at N–H and loses L as HL", "what_changes": "which ligand L reacts", "about": "These values are gathered from the members' own records, and the series may have further members that aren't given here. A pair of members is compared in the methods that have both. The methods disagree on it if two put it in opposite orders, each by more than any stated margin, and it's otherwise too close to tell if one is within that margin. Signs are counted likewise. A percentage is null where the mean size is within the margin. Agreement between methods doesn't show that they're right.", "quantities": [{"quantity": "Si 2p3/2 binding energy from the clean face's vacuum level, in eV", "methods_and_checks": ["Plane-wave PAW DFT in VASP 6.6.1, as the difference of total energies with and without a core hole, corrected on a surface for the hole's periodic images. Each functional takes the same structure, which r²SCAN+rVV10 in our DFT code relaxed, mostly from a learned potential's proposal. Each element's binding energies are tied to one measured line, so the functionals' agreement on their size shows little, and it's their changes between members that test them. The runs have a frozen core, and on our test molecules r²SCAN's 2p shifts of Al, Si, P and S were on average 6 to 7% larger than all-electron PySCF's, by up to 0.6 eV, and some metals' were off by as large a share or more. A small shift whose initial- and final-state parts nearly cancel can be off by a larger one. A member with unlike atoms of an element gives the sort that its note names. Unless the quantity names an element, that atom can be of another element from one member to the next, as the one that binds comes first. Outside metals each face has its own zero, its vacuum level, so a change of binding energy between faces includes that of their potentials, and spectra wouldn't show it as it stands. Members can differ in their site and coverage, and their own records have the known errors."], "members": [{"member": "H", "note": "2p3/2 of Si in C6H18N3Si, bonded to 3 N, and to N of the surface; its sort is unchecked against measurements", "r²SCAN": 105.25, "HSE06": 105.27, "PBEsol": 105.11}, {"member": "NMe₂", "note": "2p3/2 of Si in C4H13N2Si, bonded to H and 2 N, and to N of the surface; its sort is unchecked against measurements", "r²SCAN": 105.12, "HSE06": 105.14, "PBEsol": 105.01}], "agreement": {"margin": 0.1, "all methods": {"on_each_member's_sign": {"agree": 2, "disagree": 0}, "on_each_pair's_order": {"agree": 0, "disagree": 0, "too_close_to_tell": 1}}, "HSE06 against r²SCAN": {"on_each_member's_sign": {"agree": 2, "disagree": 0}, "on_each_pair's_order": {"agree": 1, "disagree": 0}, "mean_difference": 0.02, "mean_absolute_difference_as_percent_of_the_mean_size": 0.0, "mean_absolute_difference_in_changes_between_members_as_percent_of_their_mean_size": 0.0}, "PBEsol against r²SCAN": {"on_each_member's_sign": {"agree": 2, "disagree": 0}, "on_each_pair's_order": {"agree": 0, "disagree": 0, "too_close_to_tell": 1}, "mean_difference": -0.125, "mean_absolute_difference_as_percent_of_the_mean_size": 0.1, "mean_absolute_difference_in_changes_between_members_as_percent_of_their_mean_size": 23.1}}}, {"quantity": "N 1s binding energy from the clean face's vacuum level, in eV", "methods_and_checks": ["Plane-wave PAW DFT in VASP 6.6.1, as the difference of total energies with and without a core hole, corrected on a surface for the hole's periodic images. Each functional takes the same structure, which r²SCAN+rVV10 in our DFT code relaxed, mostly from a learned potential's proposal. Each element's binding energies are tied to one measured line, so the functionals' agreement on their size shows little, and it's their changes between members that test them. The runs have a frozen core, and on our test molecules r²SCAN's 2p shifts of Al, Si, P and S were on average 6 to 7% larger than all-electron PySCF's, by up to 0.6 eV, and some metals' were off by as large a share or more. A small shift whose initial- and final-state parts nearly cancel can be off by a larger one. A member with unlike atoms of an element gives the sort that its note names. Unless the quantity names an element, that atom can be of another element from one member to the next, as the one that binds comes first. Outside metals each face has its own zero, its vacuum level, so a change of binding energy between faces includes that of their potentials, and spectra wouldn't show it as it stands. Members can differ in their site and coverage, and their own records have the known errors."], "members": [{"member": "H", "note": "1s of N in C6H18N3Si, bonded to 2 C and Si; its sort is unchecked against measurements", "r²SCAN": 402.55, "HSE06": 402.57, "PBEsol": 402.67}, {"member": "NMe₂", "note": "1s of N in C4H13N2Si, bonded to 2 C and Si; its sort is unchecked against measurements", "r²SCAN": 402.66, "HSE06": 402.67, "PBEsol": 402.78}], "agreement": {"margin": 0.1, "all methods": {"on_each_member's_sign": {"agree": 2, "disagree": 0}, "on_each_pair's_order": {"agree": 0, "disagree": 0, "too_close_to_tell": 1}}, "HSE06 against r²SCAN": {"on_each_member's_sign": {"agree": 2, "disagree": 0}, "on_each_pair's_order": {"agree": 0, "disagree": 0, "too_close_to_tell": 1}, "mean_difference": 0.015, "mean_absolute_difference_as_percent_of_the_mean_size": 0.0, "mean_absolute_difference_in_changes_between_members_as_percent_of_their_mean_size": 9.1}, "PBEsol against r²SCAN": {"on_each_member's_sign": {"agree": 2, "disagree": 0}, "on_each_pair's_order": {"agree": 1, "disagree": 0}, "mean_difference": 0.12, "mean_absolute_difference_as_percent_of_the_mean_size": 0.0, "mean_absolute_difference_in_changes_between_members_as_percent_of_their_mean_size": 0.0}}}, {"quantity": "C 1s binding energy from the clean face's vacuum level, in eV", "methods_and_checks": ["Plane-wave PAW DFT in VASP 6.6.1, as the difference of total energies with and without a core hole, corrected on a surface for the hole's periodic images. Each functional takes the same structure, which r²SCAN+rVV10 in our DFT code relaxed, mostly from a learned potential's proposal. Each element's binding energies are tied to one measured line, so the functionals' agreement on their size shows little, and it's their changes between members that test them. The runs have a frozen core, and on our test molecules r²SCAN's 2p shifts of Al, Si, P and S were on average 6 to 7% larger than all-electron PySCF's, by up to 0.6 eV, and some metals' were off by as large a share or more. A small shift whose initial- and final-state parts nearly cancel can be off by a larger one. A member with unlike atoms of an element gives the sort that its note names. Unless the quantity names an element, that atom can be of another element from one member to the next, as the one that binds comes first. Outside metals each face has its own zero, its vacuum level, so a change of binding energy between faces includes that of their potentials, and spectra wouldn't show it as it stands. Members can differ in their site and coverage, and their own records have the known errors."], "members": [{"member": "H", "note": "1s of C in C6H18N3Si, bonded to 3 H and N; its sort is unchecked against measurements", "r²SCAN": 290.04, "HSE06": 290.04, "PBEsol": 289.99}, {"member": "NMe₂", "note": "1s of C in C4H13N2Si, bonded to 3 H and N; its sort is unchecked against measurements", "r²SCAN": 290.24, "HSE06": 290.24, "PBEsol": 290.19}], "agreement": {"margin": 0.1, "all methods": {"on_each_member's_sign": {"agree": 2, "disagree": 0}, "on_each_pair's_order": {"agree": 1, "disagree": 0}}, "HSE06 against r²SCAN": {"on_each_member's_sign": {"agree": 2, "disagree": 0}, "on_each_pair's_order": {"agree": 1, "disagree": 0}, "mean_difference": 0.0, "mean_absolute_difference_as_percent_of_the_mean_size": 0.0, "mean_absolute_difference_in_changes_between_members_as_percent_of_their_mean_size": 0.0}, "PBEsol against r²SCAN": {"on_each_member's_sign": {"agree": 2, "disagree": 0}, "on_each_pair's_order": {"agree": 1, "disagree": 0}, "mean_difference": -0.05, "mean_absolute_difference_as_percent_of_the_mean_size": 0.0, "mean_absolute_difference_in_changes_between_members_as_percent_of_their_mean_size": 0.0}}}, {"quantity": "shift from the substrate's own line, of a surface atom that the species has changed, in eV", "methods_and_checks": ["Plane-wave PAW DFT in VASP 6.6.1, as the difference of total energies with and without a core hole, corrected on a surface for the hole's periodic images. Each functional takes the same structure, which r²SCAN+rVV10 in our DFT code relaxed, mostly from a learned potential's proposal. Each element's binding energies are tied to one measured line, so the functionals' agreement on their size shows little, and it's their changes between members that test them. The runs have a frozen core, and on our test molecules r²SCAN's 2p shifts of Al, Si, P and S were on average 6 to 7% larger than all-electron PySCF's, by up to 0.6 eV, and some metals' were off by as large a share or more. A small shift whose initial- and final-state parts nearly cancel can be off by a larger one. A member with unlike atoms of an element gives the sort that its note names. Unless the quantity names an element, that atom can be of another element from one member to the next, as the one that binds comes first. Outside metals each face has its own zero, its vacuum level, so a change of binding energy between faces includes that of their potentials, and spectra wouldn't show it as it stands. Members can differ in their site and coverage, and their own records have the known errors."], "members": [{"member": "H", "note": "1s of surface N bonded to H and Si, and to Si of the species; its sort is unchecked against measurements", "r²SCAN": 0.82, "HSE06": 0.81, "PBEsol": 0.77}, {"member": "NMe₂", "note": "1s of surface N bonded to H and Si, and to Si of the species; its sort is unchecked against measurements", "r²SCAN": 0.99, "HSE06": 0.97, "PBEsol": 0.93}], "agreement": {"margin": 0.1, "all methods": {"on_each_member's_sign": {"agree": 2, "disagree": 0}, "on_each_pair's_order": {"agree": 1, "disagree": 0}}, "HSE06 against r²SCAN": {"on_each_member's_sign": {"agree": 2, "disagree": 0}, "on_each_pair's_order": {"agree": 1, "disagree": 0}, "mean_difference": -0.015, "mean_absolute_difference_as_percent_of_the_mean_size": 1.7, "mean_absolute_difference_in_changes_between_members_as_percent_of_their_mean_size": 5.9}, "PBEsol against r²SCAN": {"on_each_member's_sign": {"agree": 2, "disagree": 0}, "on_each_pair's_order": {"agree": 1, "disagree": 0}, "mean_difference": -0.055, "mean_absolute_difference_as_percent_of_the_mean_size": 6.1, "mean_absolute_difference_in_changes_between_members_as_percent_of_their_mean_size": 5.9}}}]}